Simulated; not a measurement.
{"formula": "La2Ru5B4", "space_group": "Fmmm", "property": "Bader charges", "method": {"name": "r²SCAN, with Bader's analysis of the density", "program": "our DFT code", "known_error": "In our tests on over 100 crystals, our DFT code's and VASP's mean charges of an element differed by 0.01 e in the median, and by about 0.3 e at most, in perchlorates, where our DFT code's match a calculation with all the electrons."}, "notes": ["Sites are numbered by element in the order of the structure's list, and are given only where an element's atoms differ by 0.05 e or more.", "A Bader charge is not an oxidation state: in a salt it's usually smaller, and in an alloy it also counts how the atoms share the space.", "Our own script averages the atoms' charges, and gives any maximum of the density on a bond between two like atoms of a non-metal or metalloid to those atoms.", "Electrons between the atoms, as in an electride, count as an atom's unless the density has a maximum there."], "structure": {"cell": {"a": 5.577, "b": 9.801, "c": 11.568}, "sites": [["La", "8i", 0, 0, 0.3591], ["Ru", "4a", 0, 0, 0], ["Ru", "8e", 0.25, 0.25, 0], ["Ru", "8f", 0.25, 0.25, 0.25], ["B", "16m", 0, 0.1701, 0.1287]], "relaxed_in": "r²SCAN", "starting_structure": "a calculated one from the Alexandria database"}, "values": {"mean_charges_e": {"La": 1.52, "Ru": -0.35, "B": -0.33}, "charges_of_unlike_sites_e": {"Ru1": -0.41, "Ru2": -0.25, "Ru3": -0.41}, "mean_basin_volumes_Å3": {"La": 19.7, "Ru": 16.4, "B": 9.2}}, "ground_state": {"method": "r²SCAN", "program": "our DFT code", "energy_above_hull_meV_per_atom": 44, "magnetic_order": "none"}, "run_times": {"this_property": ["Our DFT code, r²SCAN single point with Bader charges (11 atoms, 640 k-points): 16 s on 16 vCPUs (AMD EPYC)."]}}